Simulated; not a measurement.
{"formula": "SrTbAuTe3", "space_group": "Cmcm", "property": "refractive index and optical absorption", "method": {"name": "r²SCAN+rVV10 by independent particles, moved to HSE06's gap, without excitons, local fields, phonons or spin–orbit coupling", "program": "our DFT code", "known_error": "We have no test with 4f electrons held in the core, and in our tests on 54 other crystals with direct gaps over 1.2 eV, it missed the refractive index measured below the gap by 3% on average."}, "notes": ["If p, d or f levels of Au and Te form a band edge, spin–orbit coupling mixes them, which can brighten a weak or forbidden transition, though not one that parity forbids, and can shrink the spread between polarisations. The 4f electrons of Tb are held in the core, so every transition from or to them is missing, and the real crystal can absorb light below these onsets.", "The onsets share the error of HSE06's gap. In our tests on six semiconductors with 4f electrons in the core, HSE06's gap was narrower than the measured one, mostly an edge of absorption, by 0.35 eV on average and by up to 0.6.", "The remaining notes are on the crystal's structure and ground state.", "Tb is calculated as trivalent, with its 4f electrons held in the core, so their moment and levels are left out. Its PAW file is pslibrary's, regenerated with an added f projector that was set by agreement with VASP.", "Without spin–orbit coupling, a narrow gap in r²SCAN+rVV10 of a compound of Sb, Te, Hg or Tl can be too wide as well as too narrow.", "With spin–orbit coupling a gap in r²SCAN+rVV10 is usually too narrow, so it needn't be nearer the real one than the gap without.", "The ground state's values with spin–orbit coupling are our DFT code's without it, plus the changes that VASP finds in r²SCAN, since our DFT code can't add it with our PAW files that hold 4f electrons in the core."], "caution": "Some of these results are doubtful; see the notes after them.", "structure": {"cell": {"a": 4.355, "b": 14.645, "c": 11.342}, "sites": [["Sr", "4c", 0, 0.2363, 0.25], ["Tb", "4a", 0, 0, 0], ["Au", "4c", 0, 0.5327, 0.25], ["Te", "4c", 0, 0.9117, 0.25], ["Te", "8f", 0, 0.3555, 0.5552]], "relaxed_in": "r²SCAN+rVV10", "starting_structure": "a calculated one from the Alexandria database"}, "values": {"refractive_index_at_long_wavelengths": 3.03, "electronic_permittivity": 9.17, "refractive_index_at_589_nm": 3.51, "refractive_index_at_589_nm_by_polarisation": {"along a": 3.45, "along b": 3.53, "along c": 3.57}, "birefringence_at_long_wavelengths": 0.039, "birefringence_at_589_nm": 0.115, "abbe_number": null, "onset_of_direct_absorption_at_1_per_μm_eV": 1.55, "onset_above_band_gap_eV": 0.37, "onset_of_direct_absorption_at_10_per_μm_eV": 2.62, "direct_absorption_at_589_nm_per_μm": 5.0, "efficiency_of_an_ideal_solar_cell_0.5_μm_thick_by_direct_absorption_percent": 21.5}, "ground_state": {"method": "r²SCAN+rVV10", "program": "our DFT code", "energy_above_hull_meV_per_atom": 10, "magnetic_order_without_4f_moments": "none"}, "notes_on_the_results": {"notes": ["Every transition is moved up by 0.37 eV, which makes the least direct gap 1.40 eV, as in HSE06. The band gap in HSE06 is 1.19 eV, and without phonons nothing is absorbed between the two.", "The transition across r²SCAN+rVV10's least direct gap, at Γ, is weak: its Kane energy 2|p|²/m is 0.03 eV, as a mean over polarisations (0.08 along a, 0.00 along b and 0.00 along c). The first transition at that point whose mean Kane energy is 1 eV or more lies 0.46 eV higher.", "Some polarisation reaches 1 per μm at 1.43 eV, and at 1.99 eV all of them do, a spread of 0.56 eV. By axis, it is first reached at 1.43 eV along a, 1.83 eV along b and 1.99 eV along c.", "Up to 8 eV, the mean ε₂, smoothed by 0.1 eV, has a peak of 16 at 3.4 eV.", "Light of 589 nm lies above the direct gap, so the index there is the real part of a complex one, which we haven't tested and which can change fast with the wavelength. The mean index rises by 0.3450 from 656 to 486 nm, for an Abbe number of 7.3, which doesn't count, since the crystal absorbs at or near those wavelengths.", "Sunlight (AM1.5G) offers 40.6 mA/cm² above the band gap of 1.19 eV, of which a film 500 nm thick on a mirror, with no reflection at its front, absorbs 26.5 by direct transitions. With only the radiative loss of a perfect absorber with that gap, a film's efficiency would be 21.5%.", "Spin–orbit coupling, which is left out, narrows the least direct gap by an estimated 0.19 eV, and may move the onsets by as much. The absorption at 589 nm could then be much stronger.", "The remaining notes are on the crystal's structure and ground state.", "The ground state's band edges weren't searched for again with spin–orbit coupling, so its gap with that may be too wide."]}, "run_times": {"this_property": ["Our DFT code, HSE06 single point with band energies (12 atoms, 48 k-points, bands at 2 k-points): 5.7 min on 16 vCPUs (Intel Xeon).", "Our DFT code, r²SCAN+rVV10 single point with independent-particle optics (12 atoms, 96 k-points, 172 bands, k·p interpolation between the k-points): 1.9 min on 4 vCPUs (Intel Xeon).", "Our DFT code, r²SCAN+rVV10 single point with independent-particle optics (12 atoms, 96 k-points, 1 k-point for the optics, 40 empty bands): 2.3 min on 4 vCPUs (Intel Xeon).", "Together these used 1.8 vCPU-hours."]}}